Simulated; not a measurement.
{"formula": "Mg3Rh2PdSn3", "space_group": "P-62m", "property": "electric field gradients and quadrupole couplings", "method": {"name": "r²SCAN", "program": "our DFT code", "known_error": "In our tests on 74 crystals, 83 quadrupole couplings of various elements lay typically 10% from the measured ones, and within 25% four times in five, though small ones can be far off."}, "notes": ["The gradients are for atoms at rest. Vzz is the tensor's principal value of largest size. A coupling is the size of eQVzz/h, for the isotope's tabulated quadrupole moment Q (Stone, IAEA, INDC(NDS)-0833, 2021).", "Spin–orbit coupling is left out, which can move the gradients at and beside Sn. In our tests it moved some heavy elements' by next to nothing, and Bi's in Bi₂Se₃ by over half.", "The gradient at Pd is what is left of large parts that cancel. In our repeats of gradients over 0.3 × 10²¹ V/m² that passed our other checks, our DFT code's and VASP's sizes differed by over a quarter at 3 of 36 sites of Pd and 12 of 55 of Pt."], "caution": "Some of these results are doubtful; see the notes after them.", "values": {"sites": {"Mg": {"Vzz_1e21_V_per_m2": 1.16, "asymmetry": 0.71, "Vzz_axis": "along c", "isotope": "25Mg", "quadrupole_coupling_size_MHz": 5.59, "highest_NQR_line_MHz": 1.55}, "Rh": {"Vzz_1e21_V_per_m2": 4.37, "asymmetry": 0.0}, "Pd": {"Vzz_1e21_V_per_m2": 9.57, "asymmetry": 0.0, "isotope": "105Pd", "quadrupole_coupling_size_MHz": 153, "highest_NQR_line_MHz": 45.8}, "Sn": {"Vzz_1e21_V_per_m2": 9.92, "asymmetry": 0.41}}}, "structure": {"cell": {"a": 7.477, "c": 3.32}, "sites": [["Mg", "3f", 0.2779, 0, 0], ["Rh", "2c", "1/3", "2/3", 0], ["Pd", "1b", 0, 0, 0.5], ["Sn", "3g", 0.6221, 0, 0.5]], "relaxed_in": "r²SCAN", "starting_structure": "a calculated one from the Alexandria database"}, "ground_state": {"method": "r²SCAN", "program": "our DFT code", "energy_above_hull_meV_per_atom": 67, "magnetic_order": "none"}, "notes_on_the_results": {"notes": ["At Rh, Pd and Sn, a coarser mesh of k-points may change the gradient by up to a quarter, or by 0.04 × 10²¹ V/m² where it is small."]}, "run_times": {"this_property": ["Our DFT code, r²SCAN single point with electric field gradients (9 atoms, 3,025 k-points): 17 s on 16 vCPUs (AMD EPYC).", "Our DFT code, r²SCAN single point with electric field gradients (9 atoms, 1,539 k-points): 34 s on 4 vCPUs (AMD EPYC).", "Together these used 6.8 vCPU-minutes."]}}